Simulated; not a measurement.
{"formula": "C12H14BiBr5N2", "space_group": "P2_1", "property": "electric field gradients and quadrupole couplings", "method": {"name": "r²SCAN+rVV10", "program": "dft", "known_error": "In our tests on 74 crystals, 83 quadrupole couplings of various elements lay typically 10% from the measured ones, and within 25% four times in five, though small ones can be far off."}, "notes": ["The gradients are for atoms at rest. Vzz is the tensor's principal value of largest size. A coupling is the size of eQVzz/h, for the isotope's tabulated quadrupole moment Q (Stone, IAEA, INDC(NDS)-0833, 2021, and for Bi arXiv:2503.19488). A site's number counts its element's sites in the structure's order. The gradients are calculated with harder PAW data than usual, which can change the gradients at elements other than Bi by about a tenth.", "Spin–orbit coupling is left out, which can move the gradients at and beside Bi. In our tests it moved some heavy elements' by next to nothing, and Bi's in Bi₂Se₃ by over half.", "Our tests had no ²H, and no ¹⁴N in a molecule. Where water or a CH₃, NH₃ or NH₄ group turns, a measured coupling is an average, and can be far smaller.", "The remaining notes are on the crystal's structure and ground state.", "Without spin–orbit coupling, the gap in r²SCAN+rVV10 of a compound of Pb, Bi or Po can be far wider than the real one, as it is in PbTe and Bi₂Te₃.", "With spin–orbit coupling a gap in r²SCAN+rVV10 is usually too narrow, so it needn't be nearer the real one than the gap without."], "caution": "Some of these results are doubtful; see the notes after them.", "structure": {"cell": {"a": 5.815, "b": 16.371, "c": 10.116, "beta": 101.72}, "sites": [["N", "2a", 0.0202, 0.0041, 0.3555], ["N", "2a", 0.0212, 0.0951, 0.8471], ["H", "2a", -0.0164, 0.4715, 0.2052], ["H", "2a", 0.1087, 0.4942, 0.0635], ["H", "2a", 0.206, 0.1021, 0.4583], ["H", "2a", 0.104, 0.6016, 0.5448], ["H", "2a", 0.0018, 0.1286, 0.3086], ["H", "2a", 0.2045, 0.9969, 0.9503], ["H", "2a", 0.1837, 0.4714, 0.5069], ["H", "2a", 0.2488, 0.6191, 0.0525], ["H", "2a", 0.2774, 0.7639, 0.1161], ["H", "2a", 0.1987, 0.3266, 0.569], ["H", "2a", 0.2257, 0.886, 0.1387], ["H", "2a", 0.231, 0.0288, 0.2186], ["H", "2a", 0.2975, 0.2237, 0.6784], ["H", "2a", 0.2979, 0.0793, 0.7497], ["Bi", "2a", 0.4958, 0.2995, 0.2444], ["C", "2a", 0.009, 0.8426, 0.2759], ["C", "2a", 0.0048, 0.2574, 0.7712], ["C", "2a", 0.0337, 0.0086, 0.8855], ["C", "2a", 0.0316, 0.0899, 0.3979], ["C", "2a", 0.1344, 0.6454, 0.1134], ["C", "2a", 0.0956, 0.449, 0.5843], ["C", "2a", 0.1461, 0.7266, 0.1495], ["C", "2a", 0.1035, 0.3681, 0.6218], ["C", "2a", 0.1337, 0.9011, 0.2183], ["C", "2a", 0.1375, 0.9809, 0.2599], ["C", "2a", 0.1706, 0.204, 0.7367], ["C", "2a", 0.1756, 0.1237, 0.7755], ["Br", "2a", 0.0034, 0.2977, 0.2357], ["Br", "2a", 0.4263, 0.7228, 0.4993], ["Br", "2a", 0.4251, 0.3791, 0.9902], ["Br", "2a", 0.4722, 0.9574, 0.6313], ["Br", "2a", 0.4706, 0.1417, 0.1224]], "relaxed_in": "r²SCAN+rVV10", "starting_structure": "a measured one from the Crystallography Open Database"}, "values": {"sites": {"N1": {"Vzz_1e21_V_per_m2": -1.48, "asymmetry": 0.04, "isotope": "14N", "quadrupole_coupling_size_MHz": 0.729, "highest_NQR_line_MHz": 0.555}, "N2": {"Vzz_1e21_V_per_m2": -1.51, "asymmetry": 0.07, "isotope": "14N", "quadrupole_coupling_size_MHz": 0.744, "highest_NQR_line_MHz": 0.57}, "H1": {"Vzz_1e21_V_per_m2": 2.64, "asymmetry": 0.1, "isotope": "2H", "quadrupole_coupling_size_MHz": 0.183, "highest_NQR_line_MHz": 0.141}, "H2": {"Vzz_1e21_V_per_m2": 2.62, "asymmetry": 0.11, "isotope": "2H", "quadrupole_coupling_size_MHz": 0.181, "highest_NQR_line_MHz": 0.141}, "H3": {"Vzz_1e21_V_per_m2": 2.59, "asymmetry": 0.08, "isotope": "2H", "quadrupole_coupling_size_MHz": 0.179, "highest_NQR_line_MHz": 0.138}, "H4": {"Vzz_1e21_V_per_m2": 2.64, "asymmetry": 0.1, "isotope": "2H", "quadrupole_coupling_size_MHz": 0.182, "highest_NQR_line_MHz": 0.141}, "H5": {"Vzz_1e21_V_per_m2": 2.63, "asymmetry": 0.1, "isotope": "2H", "quadrupole_coupling_size_MHz": 0.182, "highest_NQR_line_MHz": 0.141}, "H6": {"Vzz_1e21_V_per_m2": 2.59, "asymmetry": 0.09, "isotope": "2H", "quadrupole_coupling_size_MHz": 0.179, "highest_NQR_line_MHz": 0.138}, "H7": {"Vzz_1e21_V_per_m2": 2.61, "asymmetry": 0.09, "isotope": "2H", "quadrupole_coupling_size_MHz": 0.18, "highest_NQR_line_MHz": 0.139}, "H8": {"Vzz_1e21_V_per_m2": 2.6, "asymmetry": 0.09, "isotope": "2H", "quadrupole_coupling_size_MHz": 0.18, "highest_NQR_line_MHz": 0.139}, "H9": {"Vzz_1e21_V_per_m2": 2.66, "asymmetry": 0.08, "isotope": "2H", "quadrupole_coupling_size_MHz": 0.184, "highest_NQR_line_MHz": 0.142}, "H10": {"Vzz_1e21_V_per_m2": 2.68, "asymmetry": 0.08, "isotope": "2H", "quadrupole_coupling_size_MHz": 0.185, "highest_NQR_line_MHz": 0.143}, "H11": {"Vzz_1e21_V_per_m2": 2.65, "asymmetry": 0.08, "isotope": "2H", "quadrupole_coupling_size_MHz": 0.183, "highest_NQR_line_MHz": 0.141}, "H12": {"Vzz_1e21_V_per_m2": 2.53, "asymmetry": 0.1, "isotope": "2H", "quadrupole_coupling_size_MHz": 0.175, "highest_NQR_line_MHz": 0.135}, "H13": {"Vzz_1e21_V_per_m2": 2.65, "asymmetry": 0.08, "isotope": "2H", "quadrupole_coupling_size_MHz": 0.183, "highest_NQR_line_MHz": 0.141}, "H14": {"Vzz_1e21_V_per_m2": 2.54, "asymmetry": 0.1, "isotope": "2H", "quadrupole_coupling_size_MHz": 0.175, "highest_NQR_line_MHz": 0.136}, "Bi": {"Vzz_1e21_V_per_m2": 26.2, "asymmetry": 0.25, "Vzz_axis": "along a (towards a neighbouring Br)", "isotope": "209Bi", "quadrupole_coupling_size_MHz": 267, "highest_NQR_line_MHz": 44.3}, "C1": {"Vzz_1e21_V_per_m2": 4.23, "asymmetry": 0.28}, "C2": {"Vzz_1e21_V_per_m2": 4.29, "asymmetry": 0.26}, "C3": {"Vzz_1e21_V_per_m2": 4.53, "asymmetry": 0.06}, "C4": {"Vzz_1e21_V_per_m2": 4.54, "asymmetry": 0.04}, "C5": {"Vzz_1e21_V_per_m2": -3.86, "asymmetry": 0.84}, "C6": {"Vzz_1e21_V_per_m2": -3.87, "asymmetry": 0.86}, "C7": {"Vzz_1e21_V_per_m2": 3.81, "asymmetry": 0.14}, "C8": {"Vzz_1e21_V_per_m2": 3.82, "asymmetry": 0.15}, "C9": {"Vzz_1e21_V_per_m2": 3.93, "asymmetry": 0.17}, "C10": {"Vzz_1e21_V_per_m2": -3.84, "asymmetry": 0.79}, "C11": {"Vzz_1e21_V_per_m2": 3.87, "asymmetry": 0.16}, "C12": {"Vzz_1e21_V_per_m2": -3.84, "asymmetry": 0.81}, "Br1": {"Vzz_1e21_V_per_m2": 38.3, "asymmetry": 0.04, "isotope": "79Br", "quadrupole_coupling_size_MHz": 286, "highest_NQR_line_MHz": 143}, "Br2": {"Vzz_1e21_V_per_m2": 21.8, "asymmetry": 0.18, "isotope": "79Br", "quadrupole_coupling_size_MHz": 162, "highest_NQR_line_MHz": 81.6}, "Br3": {"Vzz_1e21_V_per_m2": 21.3, "asymmetry": 0.13, "isotope": "79Br", "quadrupole_coupling_size_MHz": 159, "highest_NQR_line_MHz": 79.7}, "Br4": {"Vzz_1e21_V_per_m2": 21.3, "asymmetry": 0.18, "isotope": "79Br", "quadrupole_coupling_size_MHz": 159, "highest_NQR_line_MHz": 79.8}, "Br5": {"Vzz_1e21_V_per_m2": 22.0, "asymmetry": 0.14, "isotope": "79Br", "quadrupole_coupling_size_MHz": 164, "highest_NQR_line_MHz": 82.5}}}, "ground_state": {"method": "r²SCAN+rVV10", "program": "dft", "energy_above_hull_meV_per_atom": 163, "magnetic_order": "none"}, "notes_on_the_results": {"notes": ["By Löwdin's projections, Bi's p orbital along the axis of Vzz holds 0.63 electrons, and the two across it 0.69 each on average. These counts move charge from anions to cations, so they compare only between sites with like neighbours, and to about 0.03 electron. In our tests an imbalance of under 0.2 electron followed the gradient poorly.", "Where the asymmetry is near 1, Vzz's sign and axis say little."]}, "run_times": {"this_property": ["r²SCAN+rVV10 single point with electric field gradients (68 atoms, 48 k-points, 800 eV cutoff): 1.8 min on 16 vCPUs (AMD EPYC).", "r²SCAN+rVV10 single point (68 atoms, 48 k-points): 74 s on 16 vCPUs (AMD EPYC).", "Together these used 49 vCPU-minutes."]}}